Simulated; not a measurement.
{"formula": "La8RhCu2", "space_group": "C2/m", "property": "electric field gradients and quadrupole couplings", "method": {"name": "r²SCAN", "program": "dft", "known_error": "In our tests on 74 crystals, 83 quadrupole couplings of various elements lay typically 10% from the measured ones, and within 25% four times in five, though small ones can be far off."}, "notes": ["The gradients are for atoms at rest. Vzz is the tensor's principal value of largest size. A coupling is the size of eQVzz/h, for the isotope's tabulated quadrupole moment Q (Stone, IAEA, INDC(NDS)-0833, 2021). A site's number counts its element's sites in the structure's order."], "caution": "Some of these results are doubtful; see the notes after them.", "structure": {"cell": {"a": 18.441, "b": 5.151, "c": 6.946, "beta": 99.5}, "sites": [["La", "4i", 0.0865, 0, 0.4391], ["La", "4i", 0.1633, 0, 0.9631], ["La", "4i", 0.2994, 0, 0.6575], ["La", "4i", 0.4678, 0, 0.2036], ["Rh", "2a", 0, 0, 0], ["Cu", "4i", 0.3082, 0, 0.2531]], "relaxed_in": "r²SCAN", "starting_structure": "a calculated one from the Alexandria database"}, "values": {"sites": {"La1": {"Vzz_1e21_V_per_m2": -11.7, "asymmetry": 0.53, "isotope": "139La", "quadrupole_coupling_size_MHz": 58.4, "highest_NQR_line_MHz": 12.2}, "La2": {"Vzz_1e21_V_per_m2": 4.25, "asymmetry": 0.41, "isotope": "139La", "quadrupole_coupling_size_MHz": 21.2, "highest_NQR_line_MHz": 4.46}, "La3": {"Vzz_1e21_V_per_m2": -3.21, "asymmetry": 0.82, "isotope": "139La", "quadrupole_coupling_size_MHz": 16.0, "highest_NQR_line_MHz": 3.18}, "La4": {"Vzz_1e21_V_per_m2": 2.19, "asymmetry": 0.43, "isotope": "139La", "quadrupole_coupling_size_MHz": 10.9, "highest_NQR_line_MHz": 2.29}, "Rh": {"Vzz_1e21_V_per_m2": -4.22, "asymmetry": 0.74}, "Cu": {"Vzz_1e21_V_per_m2": -2.27, "asymmetry": 0.51, "Vzz_axis": "along b", "isotope": "63Cu", "quadrupole_coupling_size_MHz": 12.1, "highest_NQR_line_MHz": 6.29}}}, "ground_state": {"method": "r²SCAN", "program": "dft", "energy_above_hull_meV_per_atom": 41, "magnetic_order": "none"}, "notes_on_the_results": {"notes": ["By Löwdin's projections, Cu's d orbitals hold 9.65 electrons, and dxy + dx²−y² − (dxz + dyz)/2 − dz² is 0.00, with z along the axis of Vzz. These counts move charge from anions to cations, so they compare only between sites with like neighbours, and to about 0.03 electron. A positive imbalance makes Vzz more positive, but uneven p orbitals, which aren't counted, often outweigh it.", "At La1, La2, La3, La4 and Rh, a coarser mesh of k-points may change the gradient by up to a quarter, or by 0.04 × 10²¹ V/m² where it is small.", "Where the asymmetry is near 1, Vzz's sign and axis say little."]}, "run_times": {"this_property": ["r²SCAN single point with electric field gradients, 2 runs (11 atoms): 15 s (288 k-points) and 40 s (648 k-points) on 16 vCPUs (AMD EPYC).", "r²SCAN single point (11 atoms, 288 k-points): 23 s on 16 vCPUs (AMD EPYC).", "Together these used 21 vCPU-minutes."]}}